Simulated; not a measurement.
{"formula": "Sc2ZrIn", "space_group": "P4/mmm", "property": "relaxed structure and formation energy", "method": {"name": "r²SCAN", "program": "dft", "known_error": "On alloys and other crystals with few anions or none in our tests, it missed measured formation enthalpies by 0.05 eV per atom and volumes by 1.5% on average. Its competing phases and elements may have used any of our builds. Put on one zero, their energies agreed within 0.13 meV per atom in nine of ten, but about one magnetic run in fifty ended in another state."}, "notes": ["A learned potential took the relaxation's first steps, and DFT finished it. No distortion of lower symmetry was looked for, except any that an order of spins or orbitals brings, so the crystal may be unstable against one.", "The hull is built from a list of measured and predicted phases of these elements, in the same method. Most of those were relaxed by a learned potential and then loosely by DFT, which in a few left the potential's cell as it was.", "In our tests the cohesive energies of 22 transition metals missed by 0.4 eV per atom on average, and a compound carries its elements' errors in proportion.", "The states at the Fermi level are averaged over about 0.1 eV.", "The formation energy is relative to hcp Sc (ferromagnetic in r²SCAN, unlike the real metal; the moments lower that metal by about 40 meV per Sc atom), ω-Zr (lower in r²SCAN than its usual form) and tetragonal In.", "Our list of phases has no other structure of this formula, so none was compared.", "r²SCAN can give a metal moments that are too large, or that the real one lacks, and can choose the wrong order."], "structure": {"cell": {"a": 4.509, "c": 4.522}, "sites": [["Sc", "2e", 0, 0.5, 0.5], ["Zr", "1a", 0, 0, 0], ["In", "1c", 0.5, 0.5, 0]], "relaxed_in": "r²SCAN", "before_relaxation": {"source": "a calculated one from the Alexandria database", "space_group": "P4/mmm", "cell": {"a": 4.504, "c": 4.457}, "sites": [["Sc", "2e", 0, 0.5, 0.5], ["Zr", "1a", 0, 0, 0], ["In", "1c", 0.5, 0.5, 0]]}}, "values": {"formation_energy_eV_per_atom": -0.315, "energy_above_hull_meV_per_atom": 44, "cohesive_energy_eV_per_atom": 4.35, "band_gap_eV": 0.0, "states_at_fermi_level_per_eV_per_atom": 0.68, "unenhanced_sommerfeld_coefficient_mJ_per_K2_per_mol_of_atoms": 1.6, "density_g_per_cm3": 5.34, "volume_Å3_per_atom": 22.99, "magnetic_order": "ferromagnetic", "kind_of_order_is_decided_in_this_method": true, "net_moment_μB_per_formula_unit": 2.38, "dimensions_of_bonding": 3, "is_polar": false, "nearest_neighbours_Å": {"Sc–Sc": 3.19, "Zr–In": 3.19}, "neighbours": {"Sc": "4 Sc at 3.19 Å, 4 Zr at 3.19 Å and 4 In at 3.19 Å [cuboctahedron]", "Zr": "4 In at 3.19 Å and 8 Sc at 3.19 Å [cuboctahedron]", "In": "4 Zr at 3.19 Å and 8 Sc at 3.19 Å [cuboctahedron]"}, "lowest_mixture_of_other_formulas": [{"formula": "Sc2In", "space_group": "P6_3/mmc", "share_of_atoms": 0.711, "formation_energy_eV_per_atom": -0.477, "structure_is_from": "the Materials Project"}, {"formula": "ScZr8", "space_group": "P6/mmm", "share_of_atoms": 0.237, "formation_energy_eV_per_atom": -0.02, "structure_is_by_analogy": true}, {"formula": "Zr3In", "space_group": "Pm-3m", "share_of_atoms": 0.053, "formation_energy_eV_per_atom": -0.298, "structure_is_from": "the Materials Project"}], "energy_above_that_mixture_meV_per_atom": 44}, "run_times": {"relaxation_and_ground_state": ["The learned potential PET-MAD, first guess at the structure, which DFT may not use (4 atoms): 16 s on 4 vCPUs (AMD EPYC).", "r²SCAN single point, 13 runs: from 7 s (4 atoms, 320 k-points, spin-polarised, light settings) to 45 s (8 atoms, 160 k-points, spin-polarised, light settings) on 4 vCPUs, summing to 3.9 min.", "r²SCAN single point, 5 runs (spin-polarised): from 5 s (8 atoms, 200 k-points, light settings) to 97 s (8 atoms, 1,152 k-points) on 16 vCPUs, summing to 3.8 min.", "r²SCAN relaxation (4 atoms, 384 k-points, spin-polarised, 5 steps): 23 s on 4 vCPUs (Intel Xeon).", "r²SCAN relaxation, 4 runs (spin-polarised): from 10 s (8 atoms, 196 k-points, 4 steps) to 21 s (16 atoms, 108 k-points, 5 steps) on 16 vCPUs (AMD EPYC), summing to 58 s.", "r²SCAN single point with band energies (4 atoms, 2,304 k-points, bands at 228 k-points, spin-polarised): 9 s on 16 vCPUs (AMD EPYC).", "Together these used 96 vCPU-minutes."]}}